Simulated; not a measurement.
{"formula": "Ni4Rh3", "space_group": "C2/m", "property": "magnetic ground state among collinear orders", "method": {"name": "r²SCAN", "program": "dft", "known_error": "On metals of V to Ni other than oxides and halides in our tests, it told rightly whether a magnet has a net moment or is an antiferromagnet in 82 of 96, made strong magnets' net moments 14% too large on average, and gave moments to 13 of 22 that have no magnetic order. Its competing phases and elements may have used any of our builds. Put on one zero, their energies agreed within 0.13 meV per atom in nine of ten, but about one magnetic run in fifty ended in another state."}, "notes": ["The moments are spins alone, and a site's is that within a sphere whose radius is about 0.4 of its atom's shortest bond.", "A label such as Ni1 counts that element's sites, in the structure's order.", "Moments that are too large can reverse the polarisation's sign, as they do in iron.", "In our tests r²SCAN made most magnetic metals' net moments too large, a few by over half. A weak moment can be several times too large, and even a large one may not be real."], "caution": "Some of these results are doubtful; see the notes after them.", "values": {"magnetic_order": "ferromagnetic", "kind_of_order_is_decided_in_this_method": true, "net_moment_μB_per_formula_unit": 6.17, "magnetisation_T": 0.84, "site_moments_μB": {"Ni1": 0.97, "Ni2": 0.99, "Rh1": 0.87, "Rh2": 0.87}, "spin_polarisation_at_fermi_level_percent": -52, "list_of_orders": [{"order": "parallel spins", "energy_meV_per_magnetic_atom": 0}, {"order": "spins opposed in none of the Ni1–Rh2 pairs at 2.51 Å, all of the Ni1–Ni1 pairs at 2.56 Å, none of the Ni1–Ni2 pairs at 2.56 Å and none of the Ni2–Rh1 pairs at 2.58 Å (0.8 μB on Ni and 0.5 to 0.8 μB on Rh)", "energy_meV_per_magnetic_atom": 47}, {"order": "spins opposed in none of the Ni1–Ni1 pairs at 2.56 Å, none of the Ni1–Ni2 pairs at 2.56 Å and 1/3 of the Ni2–Rh1 pairs at 2.58 Å (0.6 μB on Ni and 0.3 μB on only 1/3 of the Rh)", "energy_meV_per_magnetic_atom": 58}, {"order": "spins opposed in all of the Ni1–Rh2 pairs at 2.51 Å, all of the Ni1–Ni1 pairs at 2.56 Å, none of the Ni1–Ni2 pairs at 2.56 Å and 1/3 of the Ni2–Rh1 pairs at 2.58 Å (0.2 to 0.7 μB on Ni and 0.2 μB on Rh)", "energy_meV_per_magnetic_atom": 63}]}, "structure": {"cell": {"a": 8.126, "b": 3.643, "c": 5.824, "beta": 98.36}, "sites": [["Ni", "4i", 0.1451, 0, 0.4259], ["Ni", "4i", 0.2849, 0, 0.8544], ["Rh", "2a", 0, 0, 0], ["Rh", "4i", 0.425, 0, 0.2902]], "relaxed_in": "r²SCAN", "starting_structure": "a calculated one from the Alexandria database"}, "ground_state": {"method": "r²SCAN", "program": "dft", "energy_above_hull_meV_per_atom": 18}, "notes_on_the_results": {"notes": ["By their coarse meshes of k-points, the list's energies can be several meV off.", "The polarisation is averaged over about 0.1 eV, and is negative since it favours the minority spin.", "This is the lowest state found from 36 collinear starts. The list's distances and energies, per Ni or Rh atom, are from rougher runs with fewer k-points, on the structure relaxed from parallel spins. With the two compared states relaxed and with the full k-points, the best other state lies 46 meV per Ni or Rh atom higher. The list leaves out further states, from +58 up.", "The ground state leaves out spin–orbit coupling, which is strong on Rh, and can change or remove the moments, and with them the order and any gap."]}}